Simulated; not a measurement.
{"formula": "ZrTi3Ru4", "space_group": "Pmmm", "property": "Mössbauer parameters", "of": {"nucleus": "99Ru"}, "method": {"name": "r²SCAN", "program": "dft", "known_error": "In our tests its isomer shifts missed 11 measured ones by 0.06 mm/s on average, of a range of 1.9."}, "notes": ["The parameters are for atoms at rest. Velocities are for the γ ray of 89.4 keV. The coupling is eQVzz, for the excited level's tabulated quadrupole moment Q of +231 mb (Stone, IAEA, INDC(NDS)-0833, 2021). A site's number counts its element's sites in the structure's order.", "The isomer shift is against Ru metal, from the density at the nucleus by a straight line that is fitted to the measured shifts of 11 sites. Four of those are complex ions, which we calculated in salts of our own choice. We haven't compared this nucleus's calculated couplings with measured ones.", "Where the asymmetry is near 1, the signs and Vzz's axis say little."], "structure": {"cell": {"a": 3.12, "b": 4.413, "c": 8.811}, "sites": [["Zr", "1a", 0, 0, 0], ["Ti", "1c", 0, 0, 0.5], ["Ti", "2r", 0, 0.5, 0.2569], ["Ru", "1f", 0.5, 0.5, 0], ["Ru", "1h", 0.5, 0.5, 0.5], ["Ru", "2s", 0.5, 0, 0.2596]], "relaxed_in": "r²SCAN", "starting_structure": "a calculated one from the Alexandria database"}, "values": {"sites": {"Ru1": {"isomer_shift_mm_per_s": 0.0, "quadrupole_coupling_mm_per_s": 0.33, "Vzz_1e21_V_per_m2": 4.3, "asymmetry": 0.17, "Vzz_axis": "along b"}, "Ru2": {"isomer_shift_mm_per_s": 0.0, "quadrupole_coupling_mm_per_s": 0.15, "Vzz_1e21_V_per_m2": 1.94, "asymmetry": 0.91, "Vzz_axis": "along a"}, "Ru3": {"isomer_shift_mm_per_s": 0.0, "quadrupole_coupling_mm_per_s": 0.11, "Vzz_1e21_V_per_m2": 1.46, "asymmetry": 0.78, "Vzz_axis": "along c"}}, "mean_isomer_shift_mm_per_s": 0.0}, "ground_state": {"method": "r²SCAN", "program": "dft", "energy_above_hull_meV_per_atom": 36, "magnetic_order": "none"}, "notes_on_the_results": {"notes": ["By Löwdin's projections, Ru1's d orbitals hold 7.44 electrons, and dxy + dx²−y² − (dxz + dyz)/2 − dz² is −0.01, with z along the axis of Vzz; Ru2's d orbitals hold 7.42 electrons, and dxy + dx²−y² − (dxz + dyz)/2 − dz² is +0.02, with z along the axis of Vzz; Ru3's d orbitals hold 7.43 electrons, and dxy + dx²−y² − (dxz + dyz)/2 − dz² is −0.01, with z along the axis of Vzz. These counts move charge from anions to cations, so they compare only between sites with like neighbours, and to about 0.03 electron. A positive imbalance makes Vzz more positive, but uneven p orbitals, which aren't counted, often outweigh it."]}, "run_times": {"this_property": ["r²SCAN single point with electric field gradients, 2 runs (8 atoms): 14 s (1,400 k-points) and 24 s (3,276 k-points) on 16 vCPUs (AMD EPYC).", "r²SCAN single point (8 atoms, 704 k-points): 38 s on 4 vCPUs (AMD EPYC).", "Together these used 13 vCPU-minutes."]}}